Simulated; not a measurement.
{"formula": "Be", "space_group": "P6_3/mmc", "property": "the optical frequencies, with the atoms that move in each", "method": {"name": "lattice dynamics at Γ, starting from the crystal as relaxed in HSE06+D3", "program": "our DFT code", "run_in": "HSE06+D3", "as_run": ["Our DFT code calculated the vibrations at Γ from displacements in HSE06+D3, for the relaxed crystal. No second code here has checked a metal's vibrations in a hybrid."], "in_general": "The harmonic frequencies at the zone centre of the primitive cell are calculated in the ground state's own method and magnetic order, for a metal or an insulator. They leave out the longitudinal shift, anharmonicity and the rest of the zone, so they can't show that a crystal is stable. Against 15 or more crystals' measurements, r²SCAN's and HSE06's highest frequency was typically 2 or 3% off, more if soft. Our DFT code gives the force constants, or VASP the forces on displaced atoms, from which our own scripts take them. The scripts impose the crystal's symmetry and the acoustic sum rule, and find the modes."}, "notes": ["Our DFT code calculated the vibrations at Γ from displacements in HSE06+D3, for the relaxed crystal. No second code here has checked a metal's vibrations in a hybrid."], "values": {"lowest_optical_vibration_at_Γ_in_cm⁻¹": 509, "highest_vibration_at_Γ_without_the_longitudinal_shift_in_cm⁻¹": 770}, "structure": {"cell": {"a": 2.217, "c": 3.482}, "sites": [["Be", "2c", "1/3", "2/3", 0.25]], "relaxed_in": "HSE06+D3", "starting_structure": "a measured one from the Crystallography Open Database"}, "notes_on_the_results": {"notes": ["Optical vibrations at Γ in cm⁻¹: 509 (×2), 770.", "The root mean square of all the frequencies at Γ, with the three acoustic ones as zero, is 430 cm⁻¹."]}, "run_times": {"this_calculation": ["Our DFT code, HSE06+D3 finite-difference Γ-point phonons with their ground state (2 atoms, 15,979 k-points): 4.5 min on 32 vCPUs (Intel Xeon).", "Our DFT code, r²SCAN+rVV10 single point with band energies (2 atoms, 3,564 k-points, bands at 874 k-points): 2 s on 4 vCPUs (AMD EPYC).", "Together these used 2.4 vCPU-hours."]}}